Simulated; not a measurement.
{"material": "monolayer MoTe₂ on Mg(10-10)", "family": "contacts to monolayer semiconductors", "design": {"channel": "MoTe2", "contact": "Mg", "face": "(10-10)"}, "system": "monolayer MoTe₂ on Mg(10-10)", "channel": "MoTe₂", "contact": "Mg", "contact_structure": "hcp", "contact_face": "(10-10)", "method": "One unstrained sheet on a slab of the contact, relaxed in r²SCAN+rVV10 by our DFT code, with 0.1 eV of Gaussian smearing, from a structure that the learned potential PET-MAD had chosen and relaxed. The Fermi level and the electrostatic potential are from r²SCAN+rVV10 single points in our DFT code. The work of separation is from r²SCAN+rVV10 single points on the whole and its two parts, in our DFT code. The free sheet's HSE06 band edges, from our DFT code, with corrections for spin–orbit coupling and the k-mesh from r²SCAN+rVV10 in VASP 6.6.1 (our patched build), are placed by the electrostatic potential at the sheet's innermost atoms. The values are the cells' weighted mean. The sheet can shift the work function even of this contact's underside, so that is taken from a single point on each bare slab, with the contact's atoms left in place, in r²SCAN+rVV10 in our DFT code. The change in the vacuum level is counted from that bare underside too, so it includes any change that the sheet makes by moving the contact's top atoms.", "check_against_measurements": {"summary": "Against published spectra of 18 monolayers on clean conductors (such as those of Bruix et al.), hole barriers were 0.20 eV off (root mean square, and 0.64 at worst), and the change from one channel to another 0.13 eV off, while three monolayer transistors' electron barriers (Xing et al. and Liu et al.) were 0.16 to 0.63 eV under the calculated ones. The change from one contact to another is much less sure: in those spectra it was 0.23 eV off, no better than predicting no change (0.20), and in devices, mostly of thicker flakes that were calculated as one sheet, it was 0.34 eV off against 0.42, a gain that rests on one laboratory's series, with only 5 of 14 large calculated changes measured at half their size or more. One more measured contact gave no result, as its relaxation didn't settle. A later comparison, with one spectrum each of MoSSe, WSSe, PtTe₂, phosphorene, arsenene and PbI₂ (such as that of Sakano et al.), was worse: their hole barriers were 0.38 eV off (0.73 for phosphorene), and a change of channel 0.41 eV, against 0.73 for predicting none. Beyond those, only the dichalcogenides of Mo and W, PtSe₂, InSe and GaSe were compared. The other properties, the metallic compounds and most of the other contacts weren't.", "properties": {"electron barrier": {"bar": "missed, with an error of 0.23 eV in a change of contact in spectra, against 0.20 for predicting no change, though it met the bar in devices and, over all the spectra, for a change of channel", "least_change_taken_as_resolved": "0.45 eV"}, "hole barrier": {"bar": "missed, with an error of 0.23 eV in a change of contact in spectra, against 0.20 for predicting no change, though it met the bar in devices and, over all the spectra, for a change of channel", "least_change_taken_as_resolved": "0.45 eV"}}, "failed": {"a barrier's change between two contacts, against spectra": "an error in a change of 0.23 eV, against a bar of 0.40 and 0.20 for predicting no change, though it beat that against devices"}}, "limits": "This is an ideal, clean and static contact to an undoped sheet, unlike a metal that is evaporated straight onto one. The free sheet's edges are moved rigidly, which leaves out the contact's screening of the gap and the mixing of their states. Barriers read from transistors can be far lower. Only pure Fe, Co and Ni have spin, and no charge density wave is looked for, though a contact's free top layer can relax into one. A thin slab's work function and the change in its vacuum level swing with its thickness, and the sheet can settle differently on each slab. Here the two slabs' changes are 0.01 eV apart (0.2% of the work function).", "definitions": "The electron barrier is the sheet's conduction edge less the Fermi level, and the hole barrier the Fermi level less its valence edge. The spacing is between the two facing planes of atoms. The work of separation parts the two without letting either relax.", "free_sheet": {"structure": "2H", "lattice_A": [3.539, 3.539], "ionisation_energy_eV": 5.079, "electron_affinity_eV": 3.703}, "values": {"electron_barrier_eV": 0.412, "hole_barrier_eV": 0.964, "work_function_of_slab_underside_eV": 3.703, "vacuum_level_change_on_adding_sheet_eV": 0.412, "rigid_work_of_separation_J_per_m2": 0.517, "spacing_between_outer_planes_A": 2.879}, "cells": [{"contact_thickness": "8 planes", "contact_strains": [0.0307, -0.0343], "area_A2": 32.54, "weight": 0.5, "values": {"electron_barrier_eV": 0.438, "hole_barrier_eV": 0.937, "work_function_of_slab_underside_eV": 3.728, "vacuum_level_change_on_adding_sheet_eV": 0.415, "rigid_work_of_separation_J_per_m2": 0.496, "spacing_between_outer_planes_A": 2.895}, "largest_force_eV_per_A": 0.028, "structure_from_learned_potential": {"cell_A": [[-0.0, 6.129, 0.0], [-5.308, -3.065, 0.0], [0.0, 0.0, 29.519]], "symbols": ["Mo", "Te", "Te", "Mo", "Te", "Te", "Mo", "Te", "Te", "Mg", "Mg", "Mg", "Mg", "Mg", "Mg", "Mg", "Mg", "Mg", "Mg", "Mg", "Mg", "Mg", "Mg", "Mg", "Mg"], "positions_A": [[-6.709, 3.281, 20.72], [-6.704, 5.308, 22.519], [-6.712, 5.303, 18.891], [-3.156, 3.258, 20.72], [-3.173, 5.307, 22.507], [-3.161, 5.304, 18.928], [-4.955, 6.319, 20.709], [-4.938, 8.364, 22.505], [-4.937, 8.38, 18.928], [0.01, -0.005, 16.061], [-2.657, -1.515, 16.057], [-2.658, 1.532, 15.249], [-0.004, 3.066, 15.236], [-3.981, -2.298, 13.358], [-1.327, -0.766, 13.358], [-1.327, 2.298, 12.472], [-3.981, 0.766, 12.472], [-2.654, -1.532, 10.577], [0.0, 0.0, 10.577], [0.0, 3.065, 9.72], [-2.654, 1.532, 9.72], [-1.327, -0.766, 7.762], [-3.981, -2.298, 7.762], [-3.981, 0.766, 7.0], [-1.327, 2.298, 7.0]]}, "structure_after_dft": {"cell_A": [[-0.0, 6.129, 0.0], [-5.308, -3.065, 0.0], [0.0, 0.0, 29.519]], "symbols": ["Mo", "Te", "Te", "Mo", "Te", "Te", "Mo", "Te", "Te", "Mg", "Mg", "Mg", "Mg", "Mg", "Mg", "Mg", "Mg", "Mg", "Mg", "Mg", "Mg", "Mg", "Mg", "Mg", "Mg"], "positions_A": [[-6.709, 3.293, 20.758], [-6.702, 5.312, 22.568], [-6.712, 5.306, 18.92], [-3.145, 3.25, 20.758], [-3.172, 5.31, 22.537], [-3.157, 5.299, 18.965], [-4.959, 6.318, 20.742], [-4.939, 8.37, 22.536], [-4.94, 8.388, 18.964], [0.017, -0.032, 16.055], [-2.673, -1.502, 16.054], [-2.648, 1.535, 15.198], [-0.005, 3.061, 15.18], [-3.981, -2.298, 13.32], [-1.327, -0.766, 13.32], [-1.327, 2.298, 12.444], [-3.981, 0.766, 12.444], [-2.654, -1.532, 10.54], [0.0, 0.0, 10.54], [0.0, 3.065, 9.719], [-2.654, 1.532, 9.719], [-1.327, -0.766, 7.757], [-3.981, -2.298, 7.757], [-3.981, 0.766, 7.001], [-1.327, 2.298, 7.001]]}}, {"contact_thickness": "10 planes", "contact_strains": [0.0307, -0.0343], "area_A2": 32.54, "weight": 0.5, "values": {"electron_barrier_eV": 0.386, "hole_barrier_eV": 0.99, "work_function_of_slab_underside_eV": 3.678, "vacuum_level_change_on_adding_sheet_eV": 0.409, "rigid_work_of_separation_J_per_m2": 0.537, "spacing_between_outer_planes_A": 2.863}, "largest_force_eV_per_A": 0.024, "structure_from_learned_potential": {"cell_A": [[-0.0, 6.129, 0.0], [-5.308, -3.065, 0.0], [0.0, 0.0, 32.29]], "symbols": ["Mo", "Te", "Te", "Mo", "Te", "Te", "Mo", "Te", "Te", "Mg", "Mg", "Mg", "Mg", "Mg", "Mg", "Mg", "Mg", "Mg", "Mg", "Mg", "Mg", "Mg", "Mg", "Mg", "Mg", "Mg", "Mg", "Mg", "Mg"], "positions_A": [[-4.038, 4.782, 23.49], [-4.035, 6.808, 25.29], [-4.043, 6.803, 21.661], [-0.487, 4.756, 23.49], [-0.504, 6.807, 25.276], [-0.493, 6.804, 21.701], [-2.287, 7.82, 23.48], [-2.27, 9.865, 25.276], [-2.268, 9.88, 21.697], [0.002, 0.009, 18.831], [-2.646, -1.534, 18.843], [-2.653, 1.534, 17.998], [-0.003, 3.063, 18.016], [-3.981, -2.298, 16.142], [-1.327, -0.766, 16.142], [-1.327, 2.298, 15.223], [-3.981, 0.766, 15.223], [-2.654, -1.532, 13.371], [0.0, 0.0, 13.371], [0.0, 3.065, 12.459], [-2.654, 1.532, 12.459], [-1.327, -0.766, 10.589], [-3.981, -2.298, 10.589], [-3.981, 0.766, 9.715], [-1.327, 2.298, 9.715], [0.0, 0.0, 7.777], [-2.654, -1.532, 7.777], [-2.654, 1.532, 7.0], [0.0, 3.065, 7.0]]}, "structure_after_dft": {"cell_A": [[-0.0, 6.129, 0.0], [-5.308, -3.065, 0.0], [0.0, 0.0, 32.29]], "symbols": ["Mo", "Te", "Te", "Mo", "Te", "Te", "Mo", "Te", "Te", "Mg", "Mg", "Mg", "Mg", "Mg", "Mg", "Mg", "Mg", "Mg", "Mg", "Mg", "Mg", "Mg", "Mg", "Mg", "Mg", "Mg", "Mg", "Mg", "Mg"], "positions_A": [[-4.041, 4.79, 23.524], [-4.035, 6.812, 25.332], [-4.045, 6.804, 21.682], [-0.481, 4.749, 23.524], [-0.506, 6.808, 25.302], [-0.49, 6.798, 21.735], [-2.292, 7.82, 23.507], [-2.273, 9.87, 25.304], [-2.274, 9.889, 21.73], [-0.012, 0.023, 18.85], [-2.638, -1.558, 18.856], [-2.654, 1.53, 17.966], [0.006, 3.067, 17.988], [-3.981, -2.298, 16.11], [-1.327, -0.766, 16.11], [-1.327, 2.298, 15.2], [-3.981, 0.766, 15.2], [-2.654, -1.532, 13.338], [0.0, 0.0, 13.338], [0.0, 3.065, 12.456], [-2.654, 1.532, 12.456], [-1.327, -0.766, 10.563], [-3.981, -2.298, 10.563], [-3.981, 0.766, 9.725], [-1.327, 2.298, 9.725], [0.0, 0.0, 7.763], [-2.654, -1.532, 7.763], [-2.654, 1.532, 6.994], [0.0, 3.065, 6.994]]}}], "run_times": ["starting structure from the learned potential PET-MAD, 2 runs (25 to 29 atoms): 18 to 20 s each on 16 vCPUs (Intel Xeon).", "r²SCAN+rVV10 relaxation in our DFT code, 2 runs (25 to 29 atoms): 96 to 130 s each on 16 vCPUs (AMD EPYC).", "r²SCAN+rVV10 single point in our DFT code, 2 runs (25 to 29 atoms): 50 to 59 s each on 16 vCPUs (AMD EPYC).", "r²SCAN+rVV10 single points on the whole and its two parts in our DFT code, 2 runs (25 to 29 atoms): 42 to 167 s each on 16 vCPUs (AMD EPYC).", "single point in r²SCAN+rVV10, in our DFT code, 2 runs (16 to 20 atoms): 23 to 54 s each on 8 vCPUs (AMD EPYC, Intel Xeon)."]}